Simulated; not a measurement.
{"reaction": "[InF(H₂O)₅]²⁺ + F⁻ ⇌ [InF₂(H₂O)₄]⁺ + H₂O", "what": "Binding of F⁻, to give In(III) with 2 × fluoride, at a net charge of +1", "ligand": {"name": "fluoride", "as_a_neutral_molecule": "HF", "SMILES_without_its_movable_protons,_and_with_its_donors_numbered": "[F-:1]"}, "about": "An equilibrium in water at 25 °C and infinite dilution, of the sort that decides what wet etches, cleans and polishes dissolve and keep in solution. A complex here has one central atom, and is given in its lowest form found, with whatever number of bound waters that has. Ions and ligands are crossed to fill series, so many of these species would really precipitate, polymerise or react further, or form too slowly to be seen, and none of that is considered.", "series": ["Binding of F⁻, to give M(III) with 2 × fluoride, at a net charge of +1", "Binding of L, with a charge of −1, to give In(III) with 2 × L, at a net charge of +1", "Binding of F⁻, to give In(III) with n × fluoride, at a net charge of +3 − n"], "method": {"solvent": "There are two models of the water, both inside a continuum. The fuller one gives each solute 12 explicit outer waters, beyond any that are bound to its centre. The other has no outer waters. The continuum has no hydrogen bonds, and hydrates small or highly charged ions too weakly, so without outer waters a reaction that neutralises charge is often too favourable by many powers of ten.", "structures": "The learned potential OrbMol-v2, with a cheap continuum and corrections from DFT, searched the number of bound waters, the donors, the protons' places, the shape and the conformation. The lowest forms were then relaxed in B3LYP-D4 by PySCF, in C-PCM water with SMD's radii, with def2-SVP on H to F, def2-TZVP on heavier atoms (less the main groups' f functions), and diffuse functions on N, chalcogens and halogens. They were ranked by their free energy in ωB97M-V, the main method, less 8 kJ/mol for each bound water, which is our estimate of its gain from outer waters. The lowest was given outer waters, as were any close second and any likely form with one or two more bound waters, which may last only among outer ones. The lowest of those was then taken, by that method and the potential's vibrations, or by DFT's own where those were in doubt. It's used in every method. The model with no outer waters uses the form from which that cluster was begun, which needn't be its own lowest. Except under its clusters, a species is described below as it is with no outer waters.", "outer_waters": "The learned potential searched about 250 arrangements of the outer waters on that form, and B3LYP-D4 relaxed the whole of the likeliest cluster in which the solute keeps its protons and ligands. Its vibrations are from one-sided differences of DFT's forces, less the potential's estimate of their anharmonic error. A solute X has the chemical potential of X(H₂O)₁₂, less that of (H₂O)₁₂ at a twelfth of the liquid's concentration. One minimum so stands for the liquid's many arrangements. Bound waters may come off as it relaxes, which leaves more than 12 outer ones, and those further ones are subtracted at water's own chemical potential. The solute's conformation isn't searched again among the waters, so it may keep an inner hydrogen bond that they would really open. A free ligand, or an ion with only water's ligands, usually has the mean of two or three independent searches. Any CCSD(T) value with outer waters is ωB97M-V's, plus what CCSD(T) changes in the reaction without them, in which each proton is for this counted as H₃O⁺ less H₂O. There is none if a species has another form among the waters.", "free_energies": "All methods share the terms for nuclear motion: a rigid rotor with B3LYP-D4's unscaled harmonic vibrations, from differences of its forces, with Grimme's free-rotor entropy for modes under about 100 cm⁻¹. Small imaginary wavenumbers, which waters' nearly free turns often give, count as real. The terms include the spin's multiplicity and the symmetry number, which for a complex and its clusters is that of its donors on the nearest ideal polyhedron, halved if it's chiral and its ligand isn't. A linear complex has the whole molecule's, if that is larger. Other forms, conformers and orbital degeneracy aren't counted. Solutes are at 1 mol/L, and water is the pure liquid.", "energies": "Final energies are single points by PySCF, in the def2-TZVPD basis with density fitting, in SMD's continuum of water at 25 °C, with SMD18's radii for Br and I and at least 2 Å for each metal. Elements past Kr have def2's scalar-relativistic core potentials, and there is no other relativity, no spin–orbit coupling and no counterpoise correction. The second continuum is C-PCM, with 1.2 times the van der Waals radii (1.32 Å for H, and at least 2.4 Å for metals) and no surface tensions. The values in a vacuum are on the same structures. There most ions with two or more negative charges don't bind their last electrons, which only the basis holds in. CCSD(T) is a composite estimate of its basis limit in a vacuum, with ωB97M-V's solvation energy added: Hartree–Fock in quadruple zeta, MP2's correlation extrapolated from triple and quadruple zeta (both by PySCF), and Psi4's DLPNO-CCSD(T) less its local MP2 in triple zeta, with its normal cut-offs, but for a tight one on pairs and looser ones on triples. The bases are jun-cc-pV(n+d)Z for H, B to F and Al to Cl, cc-pwCVnZ for the d block, and aug-cc-pwCVnZ less its highest diffuse shell for the heavier p block, with core potentials from Cu on. The d block's outer cores and the heavier p block's d shells are correlated, and other cores are frozen. On 14 small reactions of ours, the local approximation was 0.014 eV (0.6% of their mean size) from canonical CCSD(T) on average, and at most 0.04 eV (3%), and bound every complex a little too weakly.", "water": "With outer waters, a water molecule's chemical potential is the step from (H₂O)₁₂ to (H₂O)₁₃, by the means of about 16 searches of each. Without them, it's that of one molecule in the continuum, at 55.34 mol/L.", "properties": "Charges, spins and Wiberg's bond orders are of ωB97M-V's orbitals in SMD, in intrinsic atomic orbitals that are built on the free atoms' Hartree–Fock orbitals. The frontier levels are that calculation's too, where the lowest empty one is often a diffuse state, and the dipole is about the centre of mass.", "tests": "Of 464 species that were searched again with twice the starts, 13 came out over 14 kJ/mol lower with outer waters, which is 2.5 powers of ten in a constant, and 13 as much higher. The largest fall was 25 kJ/mol. Of 925 searches of outer waters on ions that had several, 1 ended over 25 kJ/mol above their middle one, or the lower of two. Such a stray is left out, but wouldn't be noticed in a complex with a ligand, which nearly always has only one. In 189 reactions with no outer waters, ωB97M-V/def2-QZVPPD was 2.9 kJ/mol from the main method on average (4.2% of their free energies' mean size). In 189 reactions with no outer waters, ωB97M-V by Psi4 was 0.9 kJ/mol from the main method on average (1.3% of their free energies' mean size).", "runs": "The runs below include those on rival forms, whose warnings needn't apply to the forms that are used."}, "doubts": ["Some of these results are doubtful; see the notes after them."], "results": [{"model": "with 12 outer waters", "equation": "[InF(H₂O)₅]²⁺ + F⁻ ⇌ [InF₂(H₂O)₄]⁺ + H₂O", "known_error": "Against 553 binding constants that were measured, or follow from measured constants, ωB97M-V's values with 12 outer waters were 2.5 powers of ten off on average (50% of their mean size), with a mean error of +1.8. The other methods' average misses were: PBE0-D3(BJ) 3.3, r²SCAN-D4 2.9, CCSD(T) 2.5 (on 131). Between like-charged cases that differ only in the ion or the ligand, the 2741 changes were off by 67% of their measured mean size, and 92% of the 1754 of a power of ten or more had the right sign. Within one oxidation state, the 2708 changes were off by 67% of their measured mean size, and 92% of the 1736 of a power of ten or more had the right sign. The check of ωB97M-V, whose marks were 2 powers of ten, 50% and 85%, was missed. For the 270 with a ligand that we class, like this one, as binding by one donor, the mean error was +0.3, with a standard deviation of 1.9. For the 137 with this case's charges, the mean error was +1.3, with a standard deviation of 2.0. For the 17 with this ion, the mean error was +0.4, with a standard deviation of 2.4. For the 44 with this ligand, the mean error was +0.1, with a standard deviation of 1.5.", "scatter": "Independent searches of one solute's outer waters scatter by about 6 kJ/mol, which here is a standard deviation of about 1.5 in the value.", "log₁₀ K of binding": {"ωB97M-V": 4.2, "PBE0-D3(BJ)": 4.1, "r²SCAN-D4": 4.3, "CCSD(T)": 6.1}, "agreement": "The 4 methods agree in sign, and span 2.0, or 48% of ωB97M-V's value. They share the structures and the model of the water, whose errors aren't in that spread."}, {"model": "with no outer waters", "equation": "[InF(H₂O)₅]²⁺ + F⁻ ⇌ [InF₂(H₂O)₄]⁺ + H₂O", "known_error": "Against 553 binding constants that were measured, or follow from measured constants, ωB97M-V's values with no outer waters were 9.3 powers of ten off on average (185% of their mean size), with a mean error of +9.3. The other methods' average misses were: PBE0-D3(BJ) 10.0, r²SCAN-D4 10.1, LC-ωPBE-D3(BJ) 10.4, CCSD(T) 9.1 (on 188). Between like-charged cases that differ only in the ion or the ligand, the 2741 changes were off by 121% of their measured mean size, and 93% of the 1754 of a power of ten or more had the right sign. Within one oxidation state, the 2708 changes were off by 120% of their measured mean size, and 93% of the 1736 of a power of ten or more had the right sign. The check of ωB97M-V, whose marks were 2 powers of ten, 50% and 85%, was missed. For the 270 with a ligand that we class, like this one, as binding by one donor, the mean error was +6.9, with a standard deviation of 5.1. For the 137 with this case's charges, the mean error was +7.7, with a standard deviation of 4.2. For the 17 with this ion, the mean error was +11.2, with a standard deviation of 5.1. For the 44 with this ligand, the mean error was +14.4, with a standard deviation of 3.7.", "log₁₀ K of binding": {"ωB97M-V": 18.2, "PBE0-D3(BJ)": 18.2, "r²SCAN-D4": 19.5, "LC-ωPBE-D3(BJ)": 17.4, "CCSD(T)": 20.1}, "agreement": "The 5 methods agree in sign, and span 2.7, or 15% of ωB97M-V's value. They share the structures and the model of the water, whose errors aren't in that spread.", "in_another_continuum": {"ωB97M-V in C-PCM": 23.8}}], "free_energy's_parts_kJ_per_mol": {"ωB97M-V energy in a vacuum": -1118.9, "ωB97M-V SMD solvation": 1014.0, "B3LYP-D4 nuclear motion, with spin and symmetry": 0.9, "total with no outer waters": -104.1, "ωB97M-V change to the model with outer waters": 79.9, "total with 12 outer waters": -24.2}, "species": [{"species": "[InF(H₂O)₅]²⁺", "spin": "singlet", "coordination_number": 6, "shape": "octahedral", "opposite_each_other": ["F and H₂O", "H₂O and H₂O", "H₂O and H₂O"], "bonds_to_the_centre": [{"donor": "F", "B3LYP-D4_lengths_Å": [2.023], "ωB97M-V_bond_orders": [0.49]}, {"donor": "H₂O", "B3LYP-D4_lengths_Å": [2.214, 2.216, 2.218, 2.223, 2.225], "ωB97M-V_bond_orders": [0.31, 0.3, 0.31, 0.3, 0.3]}], "ωB97M-V_charges_e": {"In": 1.75, "F": -0.7, "H₂O, on average": 0.19}, "most_positive_proton": {"on": "O", "ωB97M-V_charge_e": 0.448, "B3LYP-D4_bond_length_Å": 0.974}, "ωB97M-V_levels_eV": {"highest filled": -12.673, "lowest empty": -0.141}, "ωB97M-V_dipole_D": 15.17, "ωB97M-V_SMD_solvation_energy_kJ_per_mol": -1061.4, "CCSD_T1_diagnostic": 0.0127, "B3LYP-D4_zero_point_energy_kJ_per_mol": 327.0, "symmetry_number": 4, "searched": {"relaxations by the learned potential": 264, "constitutions ranked by DFT": 14, "forms that DFT began to relax": 7}, "other_forms": [{"form": "[InF(H₂O)₆]²⁺", "spin": "singlet", "shape": "pentagonal bipyramidal", "donors": {"F": 1, "H₂O": 6}, "free_energy_above_it_with_no_outer_waters_kJ_per_mol": {"ωB97M-V": 19.5, "PBE0-D3(BJ)": 25.2, "r²SCAN-D4": 16.4, "LC-ωPBE-D3(BJ)": 28.0}}, {"form": "[InF(H₂O)₇]²⁺", "spin": "singlet", "shape": "dodecahedral", "donors": {"F": 1, "H₂O": 7}, "free_energy_above_it_with_no_outer_waters_kJ_per_mol": {"ωB97M-V": 33.0, "PBE0-D3(BJ)": 45.5, "r²SCAN-D4": 26.7, "LC-ωPBE-D3(BJ)": 49.9}}], "forms_compared_with_outer_waters": {"about": "Each is from its own search, and as DFT left it. Their free energies are by ωB97M-V and the learned potential's vibrations, and are unsure by about 10 kJ/mol. ", "forms": [{"form": "[InF(H₂O)₅]²⁺", "spin": "singlet", "shape": "octahedral", "donors": {"F": 1, "H₂O": 5}, "free_energy_kJ_per_mol": 0}, {"form": "[InF(H₂O)₇]²⁺", "spin": "singlet", "shape": "square antiprismatic", "donors": {"F": 1, "H₂O": 7}, "free_energy_kJ_per_mol": 41}]}, "its_clusters_with_outer_waters": [{"hydrogen_bonds_given_to_the_outer_waters": 10, "hydrogen_bonds_taken_from_them": 3, "ωB97M-V_charge_on_them_e": 0.7, "B3LYP-D4_bonds_to_the_centre_Å": {"F": [2.098], "H₂O": [2.169, 2.179, 2.209, 2.225, 2.242]}, "ωB97M-V_chemical_potential_less_that_with_no_outer_waters_kJ_per_mol": -61.3}]}, {"species": "F⁻", "spin": "singlet", "ωB97M-V_most_negative_donor's_charge_e": -1.0, "ωB97M-V_levels_eV": {"highest filled": -10.196, "lowest empty": 3.901}, "ωB97M-V_dipole_D": 0.0, "ωB97M-V_SMD_solvation_energy_kJ_per_mol": -358.7, "CCSD_T1_diagnostic": 0.0207, "B3LYP-D4_zero_point_energy_kJ_per_mol": 0.0, "symmetry_number": 1, "its_clusters_with_outer_waters": [{"hydrogen_bonds_given_to_the_outer_waters": 0, "hydrogen_bonds_taken_from_them": 5, "ωB97M-V_charge_on_them_e": -0.36, "ωB97M-V_chemical_potential_less_that_with_no_outer_waters_kJ_per_mol": -73.5}, {"hydrogen_bonds_given_to_the_outer_waters": 0, "hydrogen_bonds_taken_from_them": 4, "ωB97M-V_charge_on_them_e": -0.35, "ωB97M-V_chemical_potential_less_that_with_no_outer_waters_kJ_per_mol": -68.4}, {"hydrogen_bonds_given_to_the_outer_waters": 0, "hydrogen_bonds_taken_from_them": 4, "ωB97M-V_charge_on_them_e": -0.33, "ωB97M-V_chemical_potential_less_that_with_no_outer_waters_kJ_per_mol": -70.5}]}, {"species": "[InF₂(H₂O)₄]⁺", "spin": "singlet", "coordination_number": 6, "shape": "octahedral", "opposite_each_other": ["F and F", "H₂O and H₂O", "H₂O and H₂O"], "bonds_to_the_centre": [{"donor": "F", "B3LYP-D4_lengths_Å": [2.031, 2.032], "ωB97M-V_bond_orders": [0.46, 0.46]}, {"donor": "H₂O", "B3LYP-D4_lengths_Å": [2.25, 2.251, 2.254, 2.256], "ωB97M-V_bond_orders": [0.28, 0.28, 0.28, 0.28]}], "ωB97M-V_charges_e": {"In": 1.73, "F, on average": -0.71, "H₂O, on average": 0.17}, "most_positive_proton": {"on": "O", "ωB97M-V_charge_e": 0.442, "B3LYP-D4_bond_length_Å": 0.973}, "ωB97M-V_levels_eV": {"highest filled": -12.253, "lowest empty": 0.03}, "ωB97M-V_dipole_D": 5.06, "ωB97M-V_SMD_solvation_energy_kJ_per_mol": -375.4, "CCSD_T1_diagnostic": 0.0133, "B3LYP-D4_zero_point_energy_kJ_per_mol": 266.6, "symmetry_number": 8, "searched": {"relaxations by the learned potential": 264, "constitutions ranked by DFT": 15, "forms that DFT began to relax": 7}, "other_forms": [{"form": "[InF₂(H₂O)₅]⁺", "spin": "singlet", "shape": "pentagonal bipyramidal", "donors": {"F": 2, "H₂O": 5}, "free_energy_above_it_with_no_outer_waters_kJ_per_mol": {"ωB97M-V": 16.2, "PBE0-D3(BJ)": 21.5, "r²SCAN-D4": 13.5, "LC-ωPBE-D3(BJ)": 24.4}}, {"form": "[InF₂(H₂O)₃]⁺", "spin": "singlet", "shape": "trigonal bipyramidal", "donors": {"F": 2, "H₂O": 3}, "free_energy_above_it_with_no_outer_waters_kJ_per_mol": {"ωB97M-V": 28.4, "PBE0-D3(BJ)": 24.0, "r²SCAN-D4": 33.2, "LC-ωPBE-D3(BJ)": 23.2}}], "B3LYP-D4_harmonic_wavenumbers_cm⁻¹": "144i 72i 49 83 88 88 110 121 128 129 133 140 153 286 315 336 337 448 457 468 475 490 515 610 637 644 662 1583 1585 1587 1587 3726 3727 3729 3731 3800 3800 3803 3803", "B3LYP-D4_atoms_Å": "In 0.000 0.000 0.000; F 1.684 -0.829 -0.779; F -1.692 0.813 0.777; O 0.272 -1.234 1.863; O -1.214 -1.698 -0.841; O 1.229 1.652 0.921; O -0.292 1.175 -1.902; H -0.139 -0.858 2.661; H 1.201 -1.403 2.100; H -2.143 -1.478 -1.027; H -0.862 -2.078 -1.665; H 2.043 1.869 0.433; H 0.754 2.495 1.030; H 0.534 1.395 -2.367; H -0.765 2.018 -1.788", "forms_compared_with_outer_waters": {"about": "Each is from its own search, and as DFT left it. Their free energies are by ωB97M-V and the learned potential's vibrations, and are unsure by about 10 kJ/mol. ", "forms": [{"form": "[InF₂(H₂O)₄]⁺", "spin": "singlet", "shape": "octahedral", "donors": {"F": 2, "H₂O": 4}, "free_energy_kJ_per_mol": 0}, {"form": "[InF₂(H₂O)₅]⁺", "spin": "singlet", "shape": "pentagonal bipyramidal", "donors": {"F": 2, "H₂O": 5}, "free_energy_kJ_per_mol": 25}]}, "its_clusters_with_outer_waters": [{"hydrogen_bonds_given_to_the_outer_waters": 8, "hydrogen_bonds_taken_from_them": 5, "ωB97M-V_charge_on_them_e": 0.46, "B3LYP-D4_bonds_to_the_centre_Å": {"F": [2.101, 2.147], "H₂O": [2.176, 2.191, 2.194, 2.204]}, "ωB97M-V_chemical_potential_less_that_with_no_outer_waters_kJ_per_mol": -61.3}], "the_first_cluster's_B3LYP-D4_atoms_Å": "In 0.000 0.000 0.000; F 2.086 -0.437 -0.259; F -2.010 0.448 0.420; O 0.025 -1.055 1.924; O -0.362 -1.941 -0.914; O 0.534 1.989 0.785; O -0.141 0.969 -1.959; H -0.352 -0.557 2.711; H 0.943 -1.351 2.162; H -1.257 -2.372 -0.771; H -0.147 -1.997 -1.890; H 1.465 2.233 0.560; H 0.369 2.223 1.742; H 0.744 1.246 -2.342; H -0.697 1.803 -1.946; O -0.073 2.721 3.270; H -0.800 3.387 3.120; H 0.609 3.168 3.794; O 0.411 -2.100 -3.459; H -0.044 -1.459 -4.027; H 1.318 -1.730 -3.328; O -1.033 0.272 3.940; H -0.685 1.190 3.819; H -0.715 -0.015 4.810; O 2.634 -1.764 2.035; H 3.201 -1.252 2.632; H 2.671 -1.291 1.175; O -4.196 -0.813 -0.417; H -4.424 -0.475 -1.297; H -3.409 -0.287 -0.136; O -2.139 4.318 2.676; H -1.884 5.208 2.389; H -2.448 3.859 1.855; O -2.913 2.925 0.443; H -3.877 2.887 0.346; H -2.616 1.983 0.506; O -1.547 3.230 -1.927; H -2.169 3.295 -2.667; H -2.109 3.210 -1.114; O 2.233 1.707 -2.942; H 2.601 0.803 -3.055; H 2.646 2.025 -2.112; O -2.712 -3.092 -0.499; H -2.966 -3.673 -1.232; H -3.351 -2.334 -0.528; O 2.823 -1.006 -2.760; H 2.651 -0.903 -1.794; H 3.660 -1.487 -2.839; O 3.045 2.086 -0.246; H 3.877 2.321 0.192; H 2.970 1.108 -0.187"}], "notes_on_the_results": {"doubts": ["[InF₂(H₂O)₄]⁺: It has an imaginary wavenumber of 144i cm⁻¹, which was counted as real, so it may not be a minimum."]}, "run_times": ["a search by a learned potential (OrbMol-v2, with a cheap continuum), with single points by B3LYP-D4 in C-PCM water in PySCF, 3 runs (3 to 20 atoms): 18 to 256 s each on 8 vCPUs (AMD EPYC, Intel Xeon).", "relaxation of the likeliest forms by B3LYP-D4 in C-PCM water, in PySCF, 6 runs (15 to 23 atoms): 84 to 508 s each on 8 vCPUs (AMD EPYC, Intel Xeon).", "a search by a learned potential (OrbMol-v2, with a cheap continuum), with single points and forces by B3LYP-D4 in C-PCM water in PySCF, 2 runs (18 to 23 atoms): 202 to 382 s each on 8 vCPUs (AMD EPYC).", "relaxation of the likeliest forms by B3LYP-D4 in C-PCM water, in PySCF, 2 runs (3 to 12 atoms): 17 to 172 s each on 4 vCPUs (AMD EPYC, Intel Xeon).", "vibrations by B3LYP-D4 in C-PCM water, in PySCF, 2 runs (3 to 12 atoms): 5 to 238 s each on 4 vCPUs (AMD EPYC).", "def2-TZVPD single points in PySCF, in four functionals in SMD water, and in ωB97M-V also in C-PCM and a vacuum, 12 runs (1 to 23 atoms): 8 to 596 s each on 4 vCPUs (AMD EPYC, Intel Xeon).", "vibrations by B3LYP-D4 in C-PCM water, in PySCF, 5 runs (15 to 23 atoms): 124 to 545 s each on 16 vCPUs (AMD EPYC).", "a search of outer waters by a learned potential (OrbMol-v2, with a cheap continuum), 7 runs (37 to 59 atoms): 409 to 951 s each on 32 vCPUs (AMD EPYC, Intel Xeon).", "relaxation with outer waters by B3LYP-D4 in C-PCM water, in PySCF, 7 runs (37 to 59 atoms): 219 to 984 s each on 16 vCPUs (AMD EPYC, Intel Xeon).", "def2-TZVPD single points in PySCF, in three functionals in SMD water, 3 runs (51 to 54 atoms): 1,021 to 1,194 s each on 16 vCPUs (AMD EPYC, Intel Xeon).", "def2-TZVPD single points in PySCF, in three functionals in SMD water (59 atoms): 729 s on 32 vCPUs (AMD EPYC).", "vibrations with outer waters by B3LYP-D4 in C-PCM water, in PySCF, 7 runs (37 to 53 atoms): 590 to 1,802 s each on 32 vCPUs (AMD EPYC, Intel Xeon).", "single point by B3LYP-D4 in C-PCM water, in PySCF (1 atoms): 10 s on 4 vCPUs (AMD EPYC).", "def2-TZVPD single points in PySCF, in three functionals in SMD water, 3 runs (37 atoms): 510 to 528 s each on 8 vCPUs (AMD EPYC)."]}